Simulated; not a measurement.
{"formula": "Cs2CdSn3Se8", "space_group": "P2_12_12_1", "property": "relaxed structure and ground state", "method": {"name": "r²SCAN", "program": "VASP 6.6.1", "in_general": "The crystal is relaxed with density functional theory in VASP, a plane-wave PAW code, using r²SCAN, a meta-GGA functional, with spin. DFT starts from a learned potential's guess (PET-MAD or PET-OMat) where that lies near the starting structure, and from the starting structure too where the guess goes far. A few collinear magnetic orders are tried wherever a moment survives, and the relaxation keeps the starting symmetry unless such an order lowers it. All this is at 0 K, for perfectly ordered crystals, without zero-point energy, spin–orbit coupling, a Hubbard U or long-range dispersion forces. VASP gives the energies, forces and stresses, and our own optimiser moves the atoms and the cell, with the stress corrected for the finite cutoff."}, "values": {"volume_Å3_per_atom": 35.44, "density_g_per_cm3": 4.57, "formation_energy_eV_per_atom": -0.797, "cohesive_energy_eV_per_atom": 3.11, "band_gap_eV": 1.68, "least_direct_gap_eV": 1.69, "magnetic_order": "none"}, "structure": {"cell": {"a": 8.052, "b": 13.149, "c": 18.746}, "sites": [["Cs", "4a", 0.2461, 0.1943, 0.1567], ["Cs", "4a", 0.2495, 0.8728, 0.0516], ["Cd", "4a", 0.019, 0.9988, 0.3474], ["Sn", "4a", 0.0107, 0.478, 0.653], ["Sn", "4a", 0.2343, 0.4323, 0.9842], ["Sn", "4a", 0.2355, 0.4471, 0.3217], ["Se", "4a", 0.005, 0.1094, 0.9505], ["Se", "4a", 0.0092, 0.1004, 0.7385], ["Se", "4a", 0.0233, 0.8796, 0.2322], ["Se", "4a", 0.0304, 0.8751, 0.4605], ["Se", "4a", 0.2337, 0.6281, 0.1567], ["Se", "4a", 0.2367, 0.6224, 0.9505], ["Se", "4a", 0.2382, 0.8647, 0.851], ["Se", "4a", 0.2361, 0.637, 0.3565]], "relaxed_in": "r²SCAN", "starting_structure": "a measured one from the Crystallography Open Database", "before_relaxation": {"space_group": "P2_12_12_1", "cell": {"a": 7.934, "b": 12.734, "c": 18.539}, "sites": [["Cs", "4a", 0.2448, 0.1832, 0.1571], ["Cs", "4a", 0.2498, 0.8736, 0.0512], ["Cd", "4a", 0.0209, 0.9972, 0.3468], ["Sn", "4a", 0.01, 0.4796, 0.6529], ["Sn", "4a", 0.2336, 0.427, 0.9847], ["Sn", "4a", 0.2373, 0.4468, 0.3217], ["Se", "4a", 0.0069, 0.115, 0.9499], ["Se", "4a", 0.0128, 0.1049, 0.7381], ["Se", "4a", 0.0255, 0.8781, 0.2302], ["Se", "4a", 0.0344, 0.8698, 0.4599], ["Se", "4a", 0.2333, 0.6292, 0.1587], ["Se", "4a", 0.2357, 0.6217, 0.9516], ["Se", "4a", 0.2375, 0.8613, 0.8516], ["Se", "4a", 0.241, 0.6423, 0.3559]]}}, "measured": ["Measured at an unlisted temperature: a = 7.934 Å, b = 12.734 Å and c = 18.539 Å (Morris et al., Chemistry of Materials, 2013; COD 4001813). The relaxed volume is 6.0% larger. In the measured cell, the relaxed fractional coordinates put every atom within 0.15 Å of its measured place. One Cs atom's nearest Cs in the measured crystal lies at 4.40 Å, and in the relaxed one those two lie 4.66 Å apart. Either the calculation or the measurement may be at fault, since published coordinates are often much less sure than the cell."], "notes_on_the_results": {"notes": ["Relaxed Cs₂CdSn₃Se₈: space group P2_12_12_1, 56 atoms in the primitive cell, 35.44 Å³ per atom, 4.57 g/cm³", "Neighbours: Cs1 has 9 Se at 3.73 to 4.47 Å [2 more Se at 4.61 to 4.73 Å]. Cs2 has 9 Se at 3.76 to 4.14 Å. Cd has 4 Se (1 at 2.65, 1 at 2.66 and 2 at 2.67 Å) [CdSe₄ tetrahedron, angles 98 to 116°]. Sn1, Sn2 and Sn3 have 4 Se at 2.48 to 2.60 Å [SnSe₄ tetrahedron, angles 96 to 118°]. Se1 and Se6 have 2 Sn at 2.56 to 2.60 Å (84 to 100° apart) and 3 Cs at 3.80 to 4.47 Å. Se2 and Se8 have 2 Sn at 2.55 to 2.60 Å (84 to 98° apart) and 2 Cs at 3.95 to 4.24 Å. Se3 and Se7 have 1 Sn at 2.48 to 2.50 Å, 1 Cd at 2.66 to 2.67 Å (Sn–Se–Cd 96 to 101°) and 2 Cs at 3.73 to 3.87 Å. Se4 has 1 Sn at 2.49 Å, 1 Cd at 2.67 Å (Sn–Se–Cd 97°) and 3 Cs (1 at 3.93, 1 at 4.13 and 1 at 4.19 Å). Se5 has 1 Sn at 2.49 Å, 1 Cd at 2.65 Å (Sn–Se–Cd 106°) and 1 Cs at 3.77 Å. The shortest Sn–Sn distance is 3.44 Å and Cd–Sn 3.84 Å.", "Formation energy: −0.797 eV per atom, from bcc Cs (space group Im-3m), hcp Cd (space group P6_3/mmc), grey Sn (space group Fd-3m) and trigonal Se (space group P3_121).", "Magnetism: no moments survive from a start with parallel spins.", "Band gap (r²SCAN): 1.68 eV, indirect, from a point near k = (0, 0.22, 0) to Γ. At their nearest, the two edges' k-points lie 0.11 Å⁻¹ apart. The least direct gap is 1.69 eV, at Γ. Here k is in the reciprocal axes of the conventional cell."]}, "run_times": {"this_calculation": ["The learned potential PET-MAD, first guess at the structure, which DFT may not use (56 atoms): 19 s on 4 vCPUs (AMD EPYC).", "VASP, r²SCAN single point (56 atoms, 4 k-points, spin-polarised, light settings): 37 min on 16 vCPUs (Intel Xeon).", "The learned potential PET-OMat, finite-difference Hessian to precondition DFT's relaxation, 3 runs (56 atoms): 17 to 27 s each on 4 vCPUs, summing to 68 s.", "VASP, r²SCAN relaxation, 2 runs (56 atoms, 4 k-points): 53 min (3 steps) and 2.2 h (6 steps) on 16 vCPUs.", "VASP, r²SCAN relaxation (56 atoms, 12 k-points, 3 steps): 54 min on 32 vCPUs (AMD EPYC).", "VASP, r²SCAN single point with band energies (56 atoms, 6 k-points, bands at 51 k-points): 5.3 h on 16 vCPUs (AMD EPYC).", "Together these used 174 vCPU-hours."]}}